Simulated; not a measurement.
{"formula": "Cs3VCl6", "space_group": "P2_1/c", "property": "refractive index and optical absorption", "method": {"name": "r²SCAN+U+rVV10 by independent particles, moved to HSE06's gap, without excitons, local fields, phonons or spin–orbit coupling", "program": "dft", "known_error": "We have no test on magnets, and in our tests on 54 other crystals with direct gaps over 1.2 eV, it missed the refractive index measured below the gap by 3% on average."}, "notes": ["In a magnet one shift for all transitions is crude, and those within an ion's own shell, which colour many such crystals, are missing.", "The onsets share the error of HSE06's gap. In our tests on 44 magnetic insulators of 3d metals, HSE06 missed the measured gap, mostly an edge of absorption, by 0.7 eV on average, and was usually too wide.", "Coordinates of k are in the reciprocal axes of the conventional cell.", "The remaining notes are on the crystal's structure and ground state.", "In our tests on five chlorides and bromides, the gap in r²SCAN with a U was up to 1.5 eV too narrow.", "r²SCAN+U+rVV10 can choose the wrong magnetic order, or give one to a crystal that really has none."], "caution": "The crystal's structure or ground state is in some doubt; see the notes after the results.", "values": {"refractive_index_at_long_wavelengths": 1.66, "electronic_permittivity": 2.77, "refractive_index_at_589_nm": 1.69, "birefringence_at_long_wavelengths": 0.006, "birefringence_at_589_nm": 0.008, "abbe_number": 34, "onset_of_direct_absorption_at_1_per_μm_eV": 3.23, "onset_above_band_gap_eV": 0.09, "onset_of_direct_absorption_at_10_per_μm_eV": 4.48, "direct_absorption_at_589_nm_per_μm": 0, "efficiency_of_an_ideal_solar_cell_0.5_μm_thick_by_direct_absorption_percent": 0.4}, "structure": {"cell": {"a": 7.534, "b": 8.071, "c": 13.462, "beta": 124.22}, "sites": [["Cs", "2a", 0, 0, 0], ["Cs", "4e", 0.2744, 0.0614, 0.7526], ["V", "2d", 0.5, 0, 0.5], ["Cl", "4e", 0.2233, 0.02, 0.2898], ["Cl", "4e", 0.2631, 0.6553, 0.0306], ["Cl", "4e", 0.3803, 0.2541, 0.537]], "relaxed_in": "r²SCAN+U+rVV10 (U = 1 eV on V)", "starting_structure": "a calculated one from the Alexandria database"}, "ground_state": {"method": "r²SCAN+U+rVV10", "program": "dft", "energy_above_hull_meV_per_atom": 38, "magnetic_order": "ferromagnetic", "kind_of_order_is_decided_in_this_method": false}, "notes_on_the_results": {"notes": ["Every transition is moved up by 1.47 eV, which makes the least direct gap 3.15 eV, as in HSE06. The band gap in HSE06 is 3.13 eV, and without phonons nothing is absorbed between the two.", "The transition across r²SCAN+U+rVV10's least direct gap, at the zone-boundary point k = (0.5, 0.5, −0.5), is forbidden or nearly so: its Kane energy 2|p|²/m is under 0.01 eV. The first transition at that point whose mean Kane energy is 1 eV or more lies 2.79 eV higher.", "Some polarisation reaches 1 per μm at 3.21 eV, and each has done so by 4.17 eV. But they don't all reach it at once until 4.40 eV.", "Up to 10 eV, the mean ε₂, smoothed by 0.1 eV, has 5 peaks, of which the lowest in energy and the most prominent are 0.86 at 4.7 eV, 1.9 at 6.1 eV, 2.5 at 7.0 eV and 2.2 at 8.6 eV.", "Sunlight (AM1.5G) offers 1.2 mA/cm² above the band gap of 3.13 eV, of which a film 500 nm thick on a mirror, with no reflection at its front, absorbs 0.2. With only the radiative loss of a perfect absorber with that gap, a film's efficiency would be 0.4%.", "The remaining notes are on the crystal's structure and ground state.", "The crystal lies 38 meV per atom above another structure of this formula, one built by analogy with a form of Cs₃ErCl₆, in space group C2/c.", "The magnetic order is undecided, since the lowest states are too close to rank with confidence. The spins lie 7.5 Å or more apart and hardly couple, so they would be paramagnetic at all but the lowest temperatures."]}, "run_times": {"this_property": ["HSE06 single point with band energies (20 atoms, 12 k-points, bands at 6 k-points, spin-polarised): 86 s on 32 vCPUs (Intel Xeon).", "r²SCAN+U+rVV10 single point with independent-particle optics (20 atoms, 60 k-points, 210 bands, k·p interpolation between the k-points, spin-polarised): 94 s on 16 vCPUs (Intel Xeon).", "r²SCAN+U+rVV10 single point with independent-particle optics (20 atoms, 60 k-points, 1 k-point for the optics, 50 empty bands, spin-polarised): 2.2 min on 16 vCPUs (Intel Xeon).", "Together these used 1.8 vCPU-hours."]}}